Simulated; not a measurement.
{"material": "amorphous SiO₂/largely crystalline HfO₂ with an oxide layer of 50% Ga and 50% Yb", "family": "dipole layers between amorphous silica and largely crystalline hafnia", "design": {"dopant": "Ga", "codopant": "Yb", "share": 50}, "added_cations_1e14_per_cm2": {"Ga": 3.63, "Yb": 3.63}, "method": "Learned potentials made this structure. NEP89 quenched the two films, and PET-MAD relaxed them, and then, with every mass set to 25 u, melted the middle of the stack at 5000 K, held it at 3200 K for 4.5 ps, cooled it to 1400 K in 9 ps and then to 100 K, and relaxed it. r²SCAN in VASP at 420 eV (PAW, Γ point, dipole correction) then relaxed it for up to 12 steps, towards 0.12 eV/Å. Atoms tagged 0 stayed where the potentials put them, and those tagged 2 moved as one body. A threshold shift is the vacuum step of a blank, which is the same stack with a layer of HfO₂, less this stack's. The learned potential is poor for open 4f shells, so it melted Lu in place of Yb, and only the DFT relaxation tells the two apart. There Yb is trivalent, with its 4f electrons held in the core, so their levels are left out of the gap. Our DFT code has no PAW file of Eu, Gd or Yb with 4f in the core, so VASP calculated these cells. The undoped ones are our DFT code's.", "check_against_measurements": "This method missed its check: for six elements, differences between mean shifts were 0.32 V off, where 0.25 was allowed and predicting no change gives 0.44. That supports a large change's direction, and not its size. The other quantities are unchecked. No measured shift was compared for Ga. No measured shift was compared for Yb.", "limits": "There is no silicon channel, gate metal or fixed charge, and the layer was put at the interface by hand. The potentials have no explicit long-range electrostatics. PET-MAD's energies favour large dipoles more than r²SCAN's do, so it probably exaggerates differences between layers. The slab's free faces can set its gap. The melt's height is fixed by an assumed volume for each oxide, which the added thickness mostly repeats.", "note": "This is one small glass. Its step scatters from glass to glass by 0.6 to 1.2 V, depending on the layer, so only the mean of many is a prediction. A state's shares are of its weight inside VASP's PAW spheres, and another division would give other shares.", "zero_of_the_shifts": "The blank only adds HfO₂ to HfO₂, which should shift nothing, yet its vacuum step lies 0.26 ± 0.05 V from that of the stack with no layer, for an unknown cause. So the zero of these shifts is unsure by about that much, and those from the blank were mostly more negative than the measured ones.", "threshold_shift_of_all_cells_V": {"mean": 0.029, "standard_error": 0.077, "cells": 128, "mean_from_the_stack_with_no_layer": 0.294}, "r2SCAN": {"vacuum_step_hafnia_less_silica_eV": -0.543, "slab_gap_eV": 3.733, "highest_filled_state_shares": {"Si": 0.0, "O": 0.92, "Hf": 0.05, "Ga": 0.01, "Yb": 0.01}, "lowest_empty_state_shares": {"Si": 0.09, "O": 0.47, "Hf": 0.01, "Ga": 0.4, "Yb": 0.04}, "threshold_shift_V": -1.761, "largest_force_left_eV_per_angstrom": 0.098, "dopants": {"Ga": {"effective_coordination_number": 3.82, "oxygen_bond_angstrom": 1.855, "share_of_its_oxygens_on_Si": 0.47, "share_of_its_oxygens_on_Hf": 0.53}, "Yb": {"effective_coordination_number": 4.69, "oxygen_bond_angstrom": 2.191, "share_of_its_oxygens_on_Si": 0.61, "share_of_its_oxygens_on_Hf": 0.5}}, "Si_O_Si_bridges": 41, "oxygens_on_one_Si": 15, "O_O_bonds": 0}, "structure_from_the_learned_potentials": {"cell_angstrom": [10.5, 10.5, 29.0], "elements": "Si O Si Si Si O O Si O O Si O O O O O Si O Si O O O O Si O Si Si O O O O Si O O O Si Si Si O O O Si Si Si Si O Si O O O O O O Si O O Si O O O O O O O O O Si O O Si O O Hf Hf O O O O Hf O Hf O O O O O O O Hf O O O O Hf Hf O O O Hf Hf O O Hf Hf O O O Hf O O O O O O O Hf Hf O Hf O O O O O O O O Hf O Hf O Hf Hf O O Hf O Hf O Hf O Hf Hf O Ga Yb O O O O O O O O O O Yb O Ga Yb Yb Ga Ga O", "tags": "00010100000110000111010101100011010000111011011010101100001101001110101121222121112211121121222212212221221122112221221111221112121121122122111111111111111111111111", "positions_angstrom": [[4.517, 4.554, 6.271], [3.075, 4.313, 6.965], [4.161, 9.939, 6.288], [9.4, 7.032, 12.128], [8.043, 7.101, 6.354], [6.051, 8.411, 14.068], [4.951, 3.144, 5.615], [3.866, 0.668, 8.769], [1.1, 3.578, 8.631], [8.564, 9.489, 8.72], [5.426, 1.963, 6.632], [10.067, 0.156, 10.87], [10.387, 5.934, 11.53], [9.339, 2.092, 8.36], [1.422, 2.11, 6.524], [8.844, 5.83, 5.758], [1.598, 0.598, 7.105], [7.898, 6.539, 12.599], [7.369, 8.836, 14.962], [9.178, 8.208, 11.028], [9.036, 8.365, 6.416], [5.659, 5.149, 11.995], [6.899, 2.22, 7.197], [6.15, 3.896, 15.573], [2.257, 0.732, 8.583], [4.708, 6.096, 11.07], [8.829, 9.635, 10.369], [7.51, 6.721, 7.852], [4.508, 1.939, 7.986], [8.569, 0.456, 6.463], [4.782, 7.62, 11.731], [4.622, 8.123, 13.257], [5.689, 4.797, 7.378], [6.443, 5.047, 14.397], [2.621, 10.382, 6.069], [6.006, 6.187, 8.15], [9.541, 4.578, 6.473], [8.461, 1.982, 6.978], [3.447, 5.794, 16.483], [5.574, 6.149, 9.685], [3.77, 9.484, 13.476], [9.264, 9.726, 7.252], [6.996, 5.224, 12.868], [2.864, 9.555, 14.853], [1.624, 3.633, 7.078], [7.373, 10.085, 10.919], [10.367, 0.923, 12.327], [5.227, 0.574, 5.817], [7.116, 2.641, 15.544], [0.638, 4.596, 6.214], [3.224, 5.494, 11.002], [5.017, 7.252, 7.43], [4.523, 0.683, 10.248], [10.378, 8.982, 14.342], [9.304, 4.631, 8.107], [4.519, 5.859, 5.28], [5.155, 7.275, 5.803], [0.322, 10.137, 7.297], [8.917, 1.671, 12.524], [1.602, 8.519, 14.553], [6.736, 7.377, 5.419], [0.623, 1.89, 17.832], [4.384, 8.617, 5.382], [4.37, 9.854, 7.928], [3.959, 6.916, 14.124], [9.715, 3.395, 10.586], [8.403, 2.85, 11.538], [8.979, 3.137, 5.956], [10.083, 7.585, 13.52], [10.008, 3.449, 8.992], [7.155, 2.445, 10.607], [8.005, 4.016, 12.544], [3.636, 2.848, 22.2], [2.063, 6.324, 19.462], [8.879, 1.437, 21.714], [3.638, 1.475, 23.674], [1.888, 3.966, 21.897], [3.43, 0.013, 19.777], [0.137, 2.851, 22.195], [7.383, 2.723, 20.104], [5.081, 1.341, 19.516], [10.063, 2.65, 15.397], [5.384, 1.437, 21.714], [3.633, 6.735, 23.645], [3.93, 5.345, 19.112], [8.857, 7.784, 18.003], [7.132, 0.301, 19.635], [1.891, 9.222, 21.886], [5.367, 6.63, 19.601], [1.554, 4.67, 18.4], [7.136, 4.296, 23.718], [1.901, 3.333, 16.071], [3.632, 4.293, 23.72], [0.139, 8.105, 22.166], [5.384, 5.444, 23.283], [8.884, 3.962, 21.903], [8.96, 10.396, 17.886], [3.642, 9.531, 23.704], [8.889, 0.181, 23.291], [0.163, 9.084, 18.291], [5.384, 3.963, 21.908], [0.138, 4.296, 23.712], [7.139, 8.102, 22.17], [3.636, 3.925, 17.435], [0.135, 6.735, 23.638], [5.382, 6.69, 21.692], [8.641, 9.572, 14.287], [8.748, 6.555, 19.608], [5.393, 9.22, 21.888], [1.888, 6.695, 21.687], [1.819, 10.192, 17.75], [6.979, 5.427, 19.688], [7.133, 1.477, 23.675], [0.14, 9.533, 23.704], [0.138, 1.476, 23.665], [9.036, 1.299, 19.545], [3.64, 8.103, 22.167], [7.133, 6.736, 23.646], [7.26, 3.843, 18.458], [3.649, 7.804, 19.969], [0.12, 7.497, 19.921], [8.693, 2.542, 17.799], [8.88, 6.692, 21.688], [7.143, 9.532, 23.709], [3.52, 2.581, 20.185], [3.207, 1.926, 17.898], [0.169, 10.406, 19.802], [1.888, 5.444, 23.276], [10.209, 8.711, 16.022], [7.133, 2.849, 22.201], [0.114, 2.555, 20.143], [7.068, 9.381, 18.253], [8.886, 5.443, 23.278], [1.851, 7.713, 18.084], [9.183, 4.996, 18.419], [5.391, 0.181, 23.292], [1.892, 1.439, 21.712], [0.037, 3.792, 17.272], [8.888, 9.22, 21.886], [1.891, 0.181, 23.29], [5.463, 7.744, 17.902], [1.85, 1.38, 19.552], [3.561, 9.144, 18.215], [5.443, 2.979, 18.305], [1.989, 1.384, 16.639], [5.253, 6.766, 15.899], [3.701, 8.922, 16.113], [7.015, 9.852, 16.182], [4.603, 3.524, 15.687], [0.933, 2.192, 12.562], [7.658, 7.342, 15.594], [1.566, 4.667, 13.65], [6.405, 4.966, 16.853], [7.156, 7.971, 19.969], [5.251, 10.315, 18.11], [2.352, 0.579, 15.074], [1.977, 6.275, 15.051], [0.014, 5.678, 16.087], [1.024, 3.038, 14.339], [8.529, 1.22, 15.982], [1.422, 4.602, 11.586], [9.323, 7.026, 16.303], [6.267, 0.897, 10.52], [0.25, 10.333, 13.453]]}, "structure_after_r2SCAN": {"cell_angstrom": [10.5, 10.5, 29.0], "elements": "Si O Si Si Si O O Si O O Si O O O O O Si O Si O O O O Si O Si Si O O O O Si O O O Si Si Si O O O Si Si Si Si O Si O O O O O O Si O O Si O O O O O O O O O Si O O Si O O Hf Hf O O O O Hf O Hf O O O O O O O Hf O O O O Hf Hf O O O Hf Hf O O Hf Hf O O O Hf O O O O O O O Hf Hf O Hf O O O O O O O O Hf O Hf O Hf Hf O O Hf O Hf O Hf O Hf Hf O Ga Yb O O O O O O O O O O Yb O Ga Yb Yb Ga Ga O", "tags": "00010100000110000111010101100011010000111011011010101100001101001110101121222121112211121121222212212221221122112221221111221112121121122122111111111111111111111111", "positions_angstrom": [[4.517, 4.554, 6.271], [3.075, 4.313, 6.965], [4.161, 9.939, 6.288], [9.458, 6.937, 11.966], [8.043, 7.101, 6.354], [6.082, 8.361, 13.816], [4.951, 3.144, 5.615], [3.866, 0.668, 8.769], [1.1, 3.578, 8.631], [8.564, 9.489, 8.72], [5.426, 1.963, 6.632], [10.065, 0.151, 10.782], [10.404, 5.832, 11.31], [9.339, 2.092, 8.36], [1.422, 2.11, 6.524], [8.844, 5.83, 5.758], [1.598, 0.598, 7.105], [7.944, 6.466, 12.422], [7.401, 8.75, 14.715], [9.269, 8.163, 10.926], [9.036, 8.365, 6.416], [5.639, 5.111, 11.932], [6.899, 2.22, 7.197], [6.144, 3.83, 15.39], [2.257, 0.732, 8.583], [4.689, 6.031, 10.992], [8.845, 9.596, 10.351], [7.51, 6.721, 7.852], [4.508, 1.939, 7.986], [8.569, 0.456, 6.463], [4.734, 7.584, 11.544], [4.629, 8.085, 13.07], [5.689, 4.797, 7.378], [6.453, 5.039, 14.278], [2.621, 10.382, 6.069], [6.006, 6.187, 8.15], [9.541, 4.578, 6.473], [8.461, 1.982, 6.978], [3.487, 5.695, 16.263], [5.614, 6.087, 9.664], [3.8, 9.46, 13.261], [9.264, 9.726, 7.252], [7.008, 5.19, 12.752], [2.903, 9.514, 14.641], [1.624, 3.633, 7.078], [7.385, 9.986, 10.949], [10.41, 0.885, 12.237], [5.227, 0.574, 5.817], [7.157, 2.612, 15.338], [0.638, 4.596, 6.214], [3.226, 5.402, 10.86], [5.017, 7.252, 7.43], [4.512, 0.664, 10.248], [10.421, 8.879, 14.15], [9.304, 4.631, 8.107], [4.519, 5.859, 5.28], [5.155, 7.275, 5.803], [0.322, 10.137, 7.297], [8.96, 1.619, 12.508], [1.644, 8.474, 14.368], [6.736, 7.377, 5.419], [0.635, 1.798, 17.591], [4.384, 8.617, 5.382], [4.37, 9.854, 7.928], [3.964, 6.885, 13.936], [9.717, 3.34, 10.572], [8.417, 2.773, 11.509], [8.979, 3.137, 5.956], [10.188, 7.448, 13.347], [10.008, 3.449, 8.992], [7.197, 2.327, 10.559], [7.974, 3.942, 12.479], [3.618, 2.717, 21.918], [2.075, 6.243, 19.208], [8.862, 1.306, 21.433], [3.62, 1.345, 23.392], [1.871, 3.835, 21.616], [3.419, -0.096, 19.508], [0.12, 2.721, 21.914], [7.371, 2.606, 19.845], [5.06, 1.236, 19.243], [10.096, 2.585, 15.205], [5.367, 1.307, 21.432], [3.616, 6.605, 23.363], [3.932, 5.255, 18.858], [8.838, 7.69, 17.761], [7.135, 0.197, 19.356], [1.874, 9.092, 21.604], [5.37, 6.526, 19.341], [1.547, 4.585, 18.198], [7.119, 4.166, 23.437], [1.933, 3.282, 15.89], [3.615, 4.163, 23.438], [0.122, 7.975, 21.884], [5.367, 5.313, 23.002], [8.867, 3.832, 21.622], [8.978, 10.294, 17.646], [3.625, 9.401, 23.422], [8.872, 0.051, 23.01], [0.168, 8.984, 18.044], [5.367, 3.833, 21.626], [0.121, 4.165, 23.431], [7.122, 7.972, 21.888], [3.66, 3.831, 17.217], [0.118, 6.605, 23.356], [5.364, 6.56, 21.41], [8.693, 9.401, 14.001], [8.73, 6.458, 19.349], [5.376, 9.09, 21.607], [1.871, 6.565, 21.406], [1.817, 10.087, 17.489], [6.976, 5.331, 19.429], [7.116, 1.347, 23.394], [0.123, 9.403, 23.422], [0.121, 1.346, 23.383], [9.041, 1.184, 19.291], [3.623, 7.973, 21.886], [7.116, 6.605, 23.365], [7.263, 3.735, 18.237], [3.651, 7.698, 19.703], [0.11, 7.405, 19.649], [8.7, 2.443, 17.571], [8.863, 6.562, 21.407], [7.126, 9.402, 23.428], [3.511, 2.471, 19.916], [3.233, 1.824, 17.666], [0.181, 10.31, 19.538], [1.87, 5.313, 22.995], [10.227, 8.593, 15.814], [7.116, 2.719, 21.919], [0.09, 2.458, 19.868], [7.065, 9.287, 17.993], [8.868, 5.313, 22.997], [1.86, 7.609, 17.813], [9.166, 4.901, 18.17], [5.374, 0.051, 23.011], [1.875, 1.309, 21.431], [0.05, 3.714, 17.097], [8.871, 9.09, 21.605], [1.874, 0.051, 23.008], [5.47, 7.664, 17.662], [1.846, 1.27, 19.296], [3.565, 9.051, 17.969], [5.451, 2.876, 18.072], [2.004, 1.294, 16.414], [5.275, 6.688, 15.694], [3.742, 8.855, 15.883], [7.07, 9.792, 15.918], [4.61, 3.405, 15.472], [0.98, 2.151, 12.412], [7.651, 7.262, 15.375], [1.593, 4.652, 13.474], [6.354, 4.881, 16.691], [7.142, 7.866, 19.703], [5.249, 10.215, 17.854], [2.424, 0.544, 14.841], [2.005, 6.243, 14.891], [0.032, 5.571, 15.884], [1.071, 3.026, 14.186], [8.56, 1.179, 15.781], [1.438, 4.49, 11.428], [9.318, 6.909, 16.083], [6.263, 0.797, 10.571], [0.299, 10.274, 13.328]]}, "run_times": ["melt and quench of 2 cells with the learned potential PET-MAD, 64 runs (164 atoms): 2,583 to 5,877 s each on 4 vCPUs (AMD EPYC, Intel Xeon).", "r²SCAN relaxation in VASP, 128 runs (164 atoms): 961 to 6,635 s each on 16 vCPUs (AMD EPYC, Intel Xeon).", "HSE06 single point in VASP, 4 runs (164 atoms): 1,147 to 1,885 s each on 16 vCPUs (AMD EPYC, Intel Xeon)."]}